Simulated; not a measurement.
{"series": "Capture at the (-1/-2) level of interstitial Co, in several hosts", "what_changes": "the host", "about": "These values are gathered from the members' own records, and the series may have further members that aren't given here. A pair of members is compared in the methods that have both. The methods disagree on it if two put it in opposite orders, each by more than any stated margin, and it's otherwise too close to tell if one is within that margin. Signs are counted likewise. A percentage is null where the mean size is within the margin. Agreement between methods doesn't show that they're right.", "quantities": [{"quantity": "the level above the valence band, in eV", "methods_and_checks": ["DFT, in supercells of 120 to 224 sites, with the screened hybrid HSE06, r²SCAN with 1/ε∞ of exact exchange (DD-r²SCAN), the middle-range hybrid HISS and plain r²SCAN. Each has its own band edges and its own curves, along the line between the two charges' minima. A small v is a vacancy. HSE06's levels passed their lab check, missing 55 measured ones, mostly in Si, Ge and GaN, by 0.13 eV on average (10% of the gap), while HISS's and r²SCAN's failed it. HSE06's differences within a host missed by 0.14 eV, nearly their own mean size, its only three in oxides were about 0.4 eV too shallow, and no gate oxide or silicon nitride was checked."], "members": [{"member": "Co_i in monoclinic HfO₂", "note": "-2 is never the stable charge. Its own record has further notes. It's outside the gap in r²SCAN.", "HSE06": 5.62, "DD-r²SCAN": 6.01, "HISS": 6.28, "r²SCAN": 5.02}, {"member": "Co_i in α-Al₂O₃", "note": "Its own record has further notes. It's outside the gap in r²SCAN.", "HSE06": 7.8, "DD-r²SCAN": 8.66, "HISS": 8.51, "r²SCAN": 7.23}], "agreement": {"margin": 0.03, "all methods": {"on_each_member's_sign": {"agree": 2, "disagree": 0}, "on_each_pair's_order": {"agree": 1, "disagree": 0}}, "DD-r²SCAN against HSE06": {"on_each_member's_sign": {"agree": 2, "disagree": 0}, "on_each_pair's_order": {"agree": 1, "disagree": 0}, "mean_difference": 0.625, "mean_absolute_difference_as_percent_of_the_mean_size": 9.3, "mean_absolute_difference_in_changes_between_members_as_percent_of_their_mean_size": 21.6}, "HISS against HSE06": {"on_each_member's_sign": {"agree": 2, "disagree": 0}, "on_each_pair's_order": {"agree": 1, "disagree": 0}, "mean_difference": 0.685, "mean_absolute_difference_as_percent_of_the_mean_size": 10.2, "mean_absolute_difference_in_changes_between_members_as_percent_of_their_mean_size": 2.3}, "r²SCAN against HSE06": {"on_each_member's_sign": {"agree": 2, "disagree": 0}, "on_each_pair's_order": {"agree": 1, "disagree": 0}, "mean_difference": -0.585, "mean_absolute_difference_as_percent_of_the_mean_size": 8.7, "mean_absolute_difference_in_changes_between_members_as_percent_of_their_mean_size": 1.4}}}, {"quantity": "the mean of the two charges' relaxation energies, in eV", "methods_and_checks": ["DFT, in supercells of 120 to 224 sites, with the screened hybrid HSE06, r²SCAN with 1/ε∞ of exact exchange (DD-r²SCAN), the middle-range hybrid HISS and plain r²SCAN. Each has its own band edges and its own curves, along the line between the two charges' minima. A small v is a vacancy. These missed their lab check: 20 in HSE06, mostly in GaN, were too large by 0.17 eV on average (53% of their mean), as an offset and not a factor, though changes within a host were good to 28%."], "members": [{"member": "Co_i in monoclinic HfO₂", "note": "-2 is never the stable charge. Its own record has further notes. HSE06's, DD-r²SCAN's, HISS's and r²SCAN's rest on an extended curve.", "HISS": 2.11}, {"member": "Co_i in α-Al₂O₃", "note": "Its own record has further notes. HSE06's, DD-r²SCAN's, HISS's and r²SCAN's rest on an extended curve.", "DD-r²SCAN": 3.32, "HISS": 3.2}]}, {"quantity": "the classical barrier to capturing an electron, in eV, where the level is in the gap and the curves give one under 2.5", "methods_and_checks": ["DFT, in supercells of 120 to 224 sites, with the screened hybrid HSE06, r²SCAN with 1/ε∞ of exact exchange (DD-r²SCAN), the middle-range hybrid HISS and plain r²SCAN. Each has its own band edges and its own curves, along the line between the two charges' minima. A small v is a vacancy. These missed their lab check: half of 16 in HSE06 were 0.12 to 2.3 eV where the measured activation energy is under 0.09, so a high one doesn't show that the real capture is slow."], "members": [{"member": "Co_i in monoclinic HfO₂", "note": "-2 is never the stable charge. Its own record has further notes. HSE06's is 0.5 to 0.8, by where the extension begins. DD-r²SCAN's rests on an extended curve."}, {"member": "Co_i in α-Al₂O₃", "note": "Its own record has further notes. HSE06's and DD-r²SCAN's rest on an extended curve."}]}]}